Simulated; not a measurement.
{"material": "Au on InAs(110)", "family": "semiconductors under one contact", "design": {"semiconductor": "InAs", "face": "(110)", "contact": "Au"}, "name": "Au on InAs(110)", "semiconductor": "InAs", "semiconductor_face": "(110)", "contact": "Au", "contact_structure": "fcc", "contact_space_group": "Fm-3m", "spin": "none, so any magnetic order is left out", "terminating_element": null, "segregated_element": null, "method": "Periodic cells of alternating semiconductor and contact, each with two interfaces and its own orientation of the contact, which takes the strain. The learned potential PET-MAD chose each cell's endings and arrangement. Our DFT code then relaxed all but the semiconductor's middle in r²SCAN (PAW, 480 eV). A barrier joins r²SCAN's Fermi level to the bulk's HSE06 band edges through the electrostatic potential in that middle, with spin–orbit coupling in the valence edge. It and the interface energy are means of the cell's two interfaces. The interface energy is against the bulk semiconductor and the strained contact, whose strain energy is the learned potential's, at the chemical potentials given, which are in the middle of any range that is left free, and against the pure element for any added atoms. That with no reservoir has each cell at the potentials that favour it least, of those that the two crystals allow. A relaxation has settled once its forces are under 0.12 eV/Å and the next step promises under 0.03 eV, or once they are under 0.35 eV/Å and two steps have gained under 0.03 eV.", "check_against_measurements": {"summary": "The calculated electron barriers were compared with 84 published values, for cleanly laid metals and a few silicides on 16 semiconductors, and their difference between two semiconductors under one contact was 0.42 eV off (root mean square), or 0.38 eV without two partly finished cases. Diamond, SiC, GaN and ZnO were then set aside, as their barriers had been 0.6 to 1.2 eV off in separate checks of changing the contact, and on the other eleven it was 0.30 eV off, against 0.58 eV for predicting none, with barriers that were 0.16 eV too low on average, and nearly 0.4 eV on ZnS, ZnTe and CdTe. The difference between two contacts on one III–V crystal was worse than predicting none, and so was that between two nitrides or other such compounds on Si or Ge. On Ge, counting a later comparison, six of the seven contacts that were calculated under 0.35 eV measure 0.49 to 0.60. The ordered alloys, InAs, GaSb, AlSb, AlP, BP, BAs, BeTe, CdSe, the polar faces of CdS, compound contacts on any of these but Si and Ge, hole barriers, interface energies and the effect of changing the face are unchecked.", "properties": {"electron barrier": {"bar": "missed, with an error in a change of 0.42 eV, against a bar of 0.40 and 1.50 for predicting no change, once two partly finished cases are counted", "least_change_taken_as_resolved": "0.45 eV"}}, "failed": {"a barrier's change between two contacts on one III–V crystal": "an error in a change of 0.22 eV, against a bar of 0.40 and 0.17 for predicting no change", "a barrier's change between two nitrides or other such compounds on Si or Ge": "an error in a change of 0.36 eV, against a bar of 0.40 and 0.26 for predicting no change"}}, "notes": ["arsenic's chemical potential is against its layers as r²SCAN relaxed them, which lie much further apart than in grey arsenic", "every interface is clean and at 0 K; the search lets the outer 3 to 4 Å of each crystal mix, which for a reactive metal can take up most or all of the contact, as that may be only 11 Å thick", "the search is short and can miss the lowest arrangement, and the barriers have no image lowering or band bending", "the k-mesh is shifted to leave out the zone's centre, so states at a band's very edge aren't sampled; a negative barrier means that the Fermi level lies in the band, and its size is rough", "VASP supplied the band edges' small steps from the k-mesh to the true extrema, and the spin–orbit shift"], "caution": "Some of these results are doubtful; see the notes after them.", "electron_barrier_eV": -0.25, "hole_barrier_eV": 0.5, "hse06_band_gap_eV": 0.25, "interface_energy_J_per_m2": 0.5, "interface_energy_with_no_reservoir_J_per_m2": 0.68, "values_are": "means over the cells", "cells_without_a_result": 0, "barrier_standard_error_eV": 0.07, "barrier_standard_error_is": "from the 0.14 eV by which such a contact's cells usually scatter", "chemical_potentials_against_the_elements_eV": {"In": -0.39, "As": -0.39, "Au": 0.0}, "cells": [{"contact_face": "(100)", "contact_strains_percent": [4.7, -1.3], "area_angstrom2": 52.8, "formula": "As24Au38In28", "electron_barrier_eV": -0.27, "hole_barrier_eV": 0.52, "interface_energy_J_per_m2": 0.45, "k_mesh": [4, 4, 1], "largest_force_eV_per_angstrom": 0.058, "relaxation_settled": true, "thickest_mixed_layer_angstrom": 0.1, "contact_atoms": 38, "contact_atoms_over_3.6_angstrom_from_the_semiconductors": 18, "structure_from_the_learned_potential": {"lattice_angstrom": [[0.0, 6.108, 0.0], [-8.638, 0.0, 0.0], [3.689, 3.065, 40.793]], "species": ["Au", "Au", "Au", "Au", "Au", "Au", "In", "In", "Au", "Au", "Au", "Au", "As", "As", "In", "In", "In", "As", "In", "As", "As", "As", "In", "In", "In", "As", "In", "As", "In", "As", "In", "As", "In", "As", "In", "As", "In", "As", "In", "As", "In", "As", "In", "As", "In", "As", "In", "As", "In", "In", "As", "As", "As", "In", "As", "In", "In", "In", "As", "As", "Au", "Au", "Au", "Au", "In", "In", "Au", "Au", "Au", "Au", "Au", "Au", "Au", "Au", "Au", "Au", "Au", "Au", "Au", "Au", "Au", "Au", "Au", "Au", "Au", "Au", "Au", "Au", "Au", "Au"], "cartesian_positions_angstrom": [[-0.772, 3.634, -16.409], [-6.505, 3.676, -16.348], [-3.638, 3.562, -16.329], [-3.64, 0.643, -16.281], [-6.515, 0.602, -16.269], [-0.762, 0.65, -16.281], [-7.869, 2.254, -14.272], [-2.229, 5.204, -14.286], [-7.985, 5.104, -14.288], [-5.068, 5.047, -14.274], [-4.985, 2.154, -14.162], [-2.073, 2.372, -14.175], [-6.48, 1.666, -11.936], [-2.116, 1.417, -11.867], [-4.368, 6.072, -11.889], [-8.538, 5.98, -11.811], [-2.17, 3.037, -9.759], [-4.31, 4.589, -9.72], [-6.459, 3.09, -9.691], [0.002, 4.544, -9.647], [-6.466, 1.519, -7.571], [-2.163, 1.542, -7.574], [-4.305, 6.111, -7.542], [-0.006, 0.029, -7.524], [-2.16, 3.054, -5.399], [-4.319, 4.581, -5.399], [-6.478, 3.054, -5.399], [0.0, 4.581, -5.399], [0.0, 0.0, -3.239], [-2.16, 1.527, -3.239], [-4.319, 0.0, -3.239], [-6.478, 1.527, -3.239], [-6.478, 3.054, -1.08], [0.0, 4.581, -1.08], [-2.16, 3.054, -1.08], [-4.319, 4.581, -1.08], [-4.319, 0.0, 1.08], [-6.478, 1.527, 1.08], [0.0, 0.0, 1.08], [-2.16, 1.527, 1.08], [-2.16, 3.054, 3.239], [-4.319, 4.581, 3.239], [-6.478, 3.054, 3.239], [0.0, 4.581, 3.239], [0.0, 0.0, 5.399], [-2.16, 1.527, 5.399], [-4.319, 0.0, 5.399], [-6.478, 1.527, 5.399], [-6.475, 3.084, 7.522], [-2.175, 3.062, 7.538], [-4.316, 4.598, 7.574], [-0.012, 4.577, 7.574], [-6.48, 1.494, 9.646], [-0.021, 0.04, 9.694], [-2.17, 1.537, 9.713], [-4.312, 6.094, 9.757], [-6.575, 2.934, 11.804], [-2.114, 3.017, 11.877], [-4.36, 4.476, 11.868], [-0.003, 4.719, 11.937], [-4.404, 5.439, 14.172], [-1.495, 5.219, 14.16], [-1.413, 2.01, 14.267], [-7.136, 2.066, 14.279], [-4.255, 2.166, 14.285], [-7.248, 5.322, 14.264], [-8.603, 3.668, 16.268], [-5.72, 3.716, 16.28], [-2.839, 3.706, 16.281], [-2.839, 0.521, 16.324], [-8.612, 0.636, 16.343], [-5.706, 0.591, 16.401], [-1.381, 5.173, 18.38], [-7.173, 5.179, 18.394], [-4.275, 5.174, 18.399], [-1.406, 2.137, 18.332], [-7.147, 2.151, 18.342], [-4.258, 2.156, 18.332], [-8.598, 3.636, 20.394], [-5.714, 3.643, 20.394], [-2.831, 3.635, 20.395], [-8.596, 0.624, 20.4], [-5.714, 0.63, 20.395], [-2.833, 0.624, 20.39], [-7.172, 2.157, 22.456], [-4.282, 2.152, 22.447], [-1.384, 2.138, 22.459], [-7.153, 5.173, 22.389], [-4.255, 5.176, 22.394], [-1.41, 5.172, 22.41]]}, "structure_relaxed_in_r2scan": {"lattice_angstrom": [[0.0, 6.108, 0.0], [-8.638, 0.0, 0.0], [3.748, 3.07, 40.786]], "species": ["Au", "Au", "Au", "Au", "Au", "Au", "In", "In", "Au", "Au", "Au", "Au", "As", "As", "In", "In", "In", "As", "In", "As", "As", "As", "In", "In", "In", "As", "In", "As", "In", "As", "In", "As", "In", "As", "In", "As", "In", "As", "In", "As", "In", "As", "In", "As", "In", "As", "In", "As", "In", "In", "As", "As", "As", "In", "As", "In", "In", "In", "As", "As", "Au", "Au", "Au", "Au", "In", "In", "Au", "Au", "Au", "Au", "Au", "Au", "Au", "Au", "Au", "Au", "Au", "Au", "Au", "Au", "Au", "Au", "Au", "Au", "Au", "Au", "Au", "Au", "Au", "Au"], "cartesian_positions_angstrom": [[-0.793, 3.605, -16.43], [-6.534, 3.657, -16.356], [-3.658, 3.538, -16.348], [-3.67, 0.609, -16.319], [-6.544, 0.615, -16.271], [-0.794, 0.619, -16.358], [-7.884, 2.253, -14.229], [-2.248, 5.173, -14.288], [-8.03, 5.103, -14.319], [-5.049, 5.034, -14.285], [-4.995, 2.126, -14.192], [-2.103, 2.286, -14.222], [-6.457, 1.65, -11.912], [-2.062, 1.456, -11.846], [-4.315, 6.092, -11.918], [-8.512, 5.953, -11.831], [-2.149, 3.069, -9.762], [-4.291, 4.614, -9.718], [-6.436, 3.098, -9.699], [0.023, 4.561, -9.629], [-6.456, 1.531, -7.56], [-2.158, 1.554, -7.573], [-4.298, 6.119, -7.549], [0.002, 0.042, -7.529], [-2.16, 3.054, -5.399], [-4.319, 4.581, -5.399], [-6.478, 3.054, -5.399], [0.0, 4.581, -5.399], [0.0, 0.0, -3.239], [-2.16, 1.527, -3.239], [-4.319, 0.0, -3.239], [-6.478, 1.527, -3.239], [-6.478, 3.054, -1.08], [0.0, 4.581, -1.08], [-2.16, 3.054, -1.08], [-4.319, 4.581, -1.08], [-4.319, 0.0, 1.08], [-6.478, 1.527, 1.08], [0.0, 0.0, 1.08], [-2.16, 1.527, 1.08], [-2.16, 3.054, 3.239], [-4.319, 4.581, 3.239], [-6.478, 3.054, 3.239], [0.0, 4.581, 3.239], [0.0, 0.0, 5.399], [-2.16, 1.527, 5.399], [-4.319, 0.0, 5.399], [-6.478, 1.527, 5.399], [-6.482, 3.098, 7.528], [-2.181, 3.068, 7.547], [-4.321, 4.61, 7.573], [-0.023, 4.587, 7.561], [-6.502, 1.512, 9.63], [-0.043, 0.049, 9.7], [-2.188, 1.564, 9.717], [-4.331, 6.127, 9.762], [-6.608, 2.907, 11.831], [-2.168, 3.043, 11.915], [-4.42, 4.516, 11.846], [-0.026, 4.709, 11.912], [-4.382, 5.35, 14.221], [-1.492, 5.191, 14.193], [-1.439, 1.991, 14.284], [-7.098, 2.06, 14.32], [-4.242, 2.131, 14.289], [-7.243, 5.318, 14.23], [-8.592, 3.68, 16.272], [-5.705, 3.687, 16.358], [-2.829, 3.676, 16.317], [-2.842, 0.497, 16.346], [-8.603, 0.615, 16.355], [-5.707, 0.561, 16.429], [-1.386, 5.172, 18.394], [-7.159, 5.174, 18.396], [-4.264, 5.168, 18.45], [-1.402, 2.131, 18.343], [-7.149, 2.145, 18.379], [-4.242, 2.142, 18.35], [-8.596, 3.636, 20.383], [-5.705, 3.631, 20.393], [-2.812, 3.636, 20.402], [-8.59, 0.625, 20.393], [-5.704, 0.637, 20.394], [-2.818, 0.625, 20.394], [-7.162, 2.143, 22.437], [-4.254, 2.148, 22.406], [-1.363, 2.134, 22.442], [-7.14, 5.169, 22.336], [-4.245, 5.175, 22.39], [-1.381, 5.174, 22.393]]}}, {"contact_face": "(110)", "contact_strains_percent": [4.7, 4.7], "area_angstrom2": 52.8, "formula": "As22Au35In27", "electron_barrier_eV": -0.12, "hole_barrier_eV": 0.37, "interface_energy_J_per_m2": 0.46, "k_mesh": [4, 4, 1], "largest_force_eV_per_angstrom": 0.077, "relaxation_settled": true, "thickest_mixed_layer_angstrom": 0.6, "contact_atoms": 35, "contact_atoms_over_3.6_angstrom_from_the_semiconductors": 20, "structure_from_the_learned_potential": {"lattice_angstrom": [[4.319, 6.108, 0.0], [-4.319, 6.108, 0.0], [-0.017, -0.57, 38.716]], "species": ["Au", "Au", "Au", "Au", "Au", "Au", "Au", "Au", "Au", "Au", "Au", "Au", "In", "In", "In", "In", "As", "As", "As", "As", "In", "In", "In", "In", "As", "As", "In", "As", "In", "As", "In", "As", "In", "As", "In", "As", "In", "As", "In", "As", "In", "As", "In", "As", "In", "As", "In", "As", "In", "As", "In", "In", "As", "As", "As", "As", "In", "In", "In", "In", "Au", "Au", "Au", "In", "Au", "Au", "Au", "Au", "Au", "Au", "Au", "Au", "Au", "Au", "Au", "Au", "Au", "Au", "Au", "Au", "Au", "Au", "Au", "Au"], "cartesian_positions_angstrom": [[0.02, 1.486, -17.666], [0.02, 7.567, -17.592], [0.02, 4.574, -17.483], [0.023, 10.698, -17.482], [2.191, 3.011, -16.287], [2.167, 9.114, -16.284], [2.19, 6.033, -16.039], [-2.142, 6.032, -16.039], [0.022, 7.554, -14.841], [0.024, 1.53, -14.899], [0.03, 4.671, -14.489], [0.03, 10.865, -14.486], [-2.163, 3.193, -13.607], [2.226, 3.189, -13.609], [0.008, 6.007, -12.096], [0.01, 12.134, -12.07], [2.165, 7.541, -11.699], [-2.142, 7.542, -11.698], [0.008, 4.577, -9.8], [0.009, 10.686, -9.794], [2.168, 9.171, -9.612], [2.167, 3.064, -9.61], [0.004, 6.079, -7.594], [0.004, 12.189, -7.59], [2.164, 7.602, -7.518], [-2.154, 7.601, -7.517], [-2.16, 9.162, -5.399], [0.0, 10.689, -5.399], [-2.16, 3.054, -5.399], [0.0, 4.581, -5.399], [-4.319, 6.108, -3.239], [-2.16, 7.635, -3.239], [0.0, 6.108, -3.239], [2.16, 7.635, -3.239], [2.16, 3.054, -1.08], [0.0, 10.689, -1.08], [-2.16, 3.054, -1.08], [0.0, 4.581, -1.08], [-4.319, 6.108, 1.08], [-2.16, 7.635, 1.08], [0.0, 6.108, 1.08], [2.16, 7.635, 1.08], [-2.16, 9.162, 3.239], [0.0, 10.689, 3.239], [-2.16, 3.054, 3.239], [0.0, 4.581, 3.239], [-4.319, 6.108, 5.399], [-2.16, 7.635, 5.399], [0.0, 6.108, 5.399], [2.16, 7.635, 5.399], [2.167, 3.103, 7.486], [-2.173, 3.101, 7.488], [-0.002, 4.611, 7.603], [-0.002, 10.731, 7.65], [-2.21, 7.597, 9.573], [2.2, 7.6, 9.579], [-0.006, 6.135, 9.79], [-0.008, 12.105, 9.986], [1.881, 3.239, 11.5], [-1.886, 3.237, 11.513], [0.0, 5.006, 12.279], [-0.002, 10.506, 12.281], [0.002, 1.06, 12.727], [-0.016, 7.675, 12.949], [-2.188, 5.614, 14.024], [2.185, 5.613, 14.029], [-2.337, 8.698, 14.153], [2.315, 8.672, 14.157], [-0.004, 10.115, 15.388], [-0.014, 4.18, 15.416], [-0.002, 0.911, 15.538], [-0.003, 7.088, 15.647], [2.176, 5.513, 16.92], [2.172, 8.624, 16.911], [-2.184, 5.519, 16.918], [-2.179, 8.622, 16.908], [0.002, 7.036, 18.391], [-0.0, 10.1, 18.321], [-0.003, 0.935, 18.298], [-0.0, 4.011, 18.324], [-2.156, 8.588, 19.685], [2.166, 5.486, 19.764], [2.161, 8.59, 19.687], [-2.16, 5.489, 19.763]]}, "structure_relaxed_in_r2scan": {"lattice_angstrom": [[4.319, 6.108, 0.0], [-4.319, 6.108, 0.0], [-0.015, -0.629, 38.688]], "species": ["Au", "Au", "Au", "Au", "Au", "Au", "Au", "Au", "Au", "Au", "Au", "Au", "In", "In", "In", "In", "As", "As", "As", "As", "In", "In", "In", "In", "As", "As", "In", "As", "In", "As", "In", "As", "In", "As", "In", "As", "In", "As", "In", "As", "In", "As", "In", "As", "In", "As", "In", "As", "In", "As", "In", "In", "As", "As", "As", "As", "In", "In", "In", "In", "Au", "Au", "Au", "In", "Au", "Au", "Au", "Au", "Au", "Au", "Au", "Au", "Au", "Au", "Au", "Au", "Au", "Au", "Au", "Au", "Au", "Au", "Au", "Au"], "cartesian_positions_angstrom": [[0.017, 1.503, -17.635], [0.018, 7.574, -17.594], [0.018, 4.578, -17.507], [0.019, 10.708, -17.496], [2.186, 3.02, -16.337], [2.168, 9.126, -16.334], [2.182, 6.034, -16.067], [-2.141, 6.035, -16.068], [0.021, 7.561, -14.849], [0.02, 1.523, -14.884], [0.025, 4.665, -14.489], [0.024, 10.844, -14.492], [-2.166, 3.116, -13.641], [2.216, 3.114, -13.643], [0.011, 6.022, -12.132], [0.012, 12.153, -12.121], [2.164, 7.534, -11.667], [-2.142, 7.534, -11.668], [0.009, 4.586, -9.798], [0.009, 10.701, -9.795], [2.166, 9.175, -9.603], [2.171, 3.067, -9.603], [0.004, 6.076, -7.603], [0.005, 12.188, -7.6], [2.163, 7.605, -7.507], [-2.154, 7.605, -7.507], [-2.16, 9.162, -5.399], [0.0, 10.689, -5.399], [-2.16, 3.054, -5.399], [0.0, 4.581, -5.399], [-4.319, 6.108, -3.239], [-2.16, 7.635, -3.239], [0.0, 6.108, -3.239], [2.16, 7.635, -3.239], [2.16, 3.054, -1.08], [0.0, 10.689, -1.08], [-2.16, 3.054, -1.08], [0.0, 4.581, -1.08], [-4.319, 6.108, 1.08], [-2.16, 7.635, 1.08], [0.0, 6.108, 1.08], [2.16, 7.635, 1.08], [-2.16, 9.162, 3.239], [0.0, 10.689, 3.239], [-2.16, 3.054, 3.239], [0.0, 4.581, 3.239], [-4.319, 6.108, 5.399], [-2.16, 7.635, 5.399], [0.0, 6.108, 5.399], [2.16, 7.635, 5.399], [2.171, 3.117, 7.485], [-2.176, 3.116, 7.486], [-0.003, 4.633, 7.593], [-0.003, 10.76, 7.639], [-2.216, 7.634, 9.574], [2.206, 7.635, 9.577], [-0.004, 6.189, 9.78], [-0.005, 12.136, 10.013], [1.842, 3.206, 11.58], [-1.852, 3.204, 11.586], [-0.005, 5.068, 12.25], [-0.006, 10.527, 12.25], [-0.001, 1.081, 12.77], [-0.013, 7.719, 12.857], [-2.177, 5.572, 14.096], [2.167, 5.571, 14.101], [-2.294, 8.68, 14.229], [2.275, 8.662, 14.231], [-0.003, 10.105, 15.453], [-0.012, 4.173, 15.458], [-0.003, 0.859, 15.553], [-0.004, 7.086, 15.583], [2.174, 5.499, 16.956], [2.177, 8.585, 16.942], [-2.182, 5.504, 16.955], [-2.182, 8.584, 16.939], [0.001, 6.989, 18.345], [-0.001, 10.094, 18.327], [-0.003, 0.901, 18.303], [-0.001, 3.993, 18.307], [-2.155, 8.538, 19.653], [2.164, 5.466, 19.765], [2.157, 8.541, 19.656], [-2.161, 5.468, 19.763]]}}, {"contact_face": "(111)", "contact_strains_percent": [2.1, -4.3], "area_angstrom2": 79.1, "formula": "As39Au62In40", "electron_barrier_eV": -0.32, "hole_barrier_eV": 0.57, "interface_energy_J_per_m2": 0.52, "k_mesh": [4, 4, 1], "largest_force_eV_per_angstrom": 0.059, "relaxation_settled": true, "thickest_mixed_layer_angstrom": 0.0, "contact_atoms": 62, "contact_atoms_over_3.6_angstrom_from_the_semiconductors": 41, "structure_from_the_learned_potential": {"lattice_angstrom": [[4.319, 6.108, 0.0], [-8.638, 6.108, 0.0], [-1.83, 0.836, 42.56]], "species": ["Au", "Au", "Au", "Au", "Au", "Au", "Au", "Au", "Au", "Au", "Au", "Au", "Au", "Au", "Au", "Au", "Au", "Au", "Au", "Au", "In", "In", "As", "As", "As", "In", "In", "In", "As", "As", "In", "As", "In", "As", "As", "In", "As", "In", "In", "As", "As", "In", "In", "As", "In", "In", "As", "In", "As", "In", "As", "In", "As", "In", "As", "In", "As", "In", "As", "In", "As", "In", "As", "In", "As", "In", "As", "In", "As", "In", "As", "In", "As", "In", "As", "In", "As", "In", "As", "In", "As", "In", "As", "As", "In", "In", "As", "In", "In", "As", "As", "As", "In", "In", "As", "As", "In", "In", "As", "Au", "Au", "Au", "Au", "Au", "Au", "Au", "Au", "Au", "Au", "Au", "Au", "Au", "Au", "Au", "Au", "Au", "Au", "Au", "Au", "Au", "Au", "Au", "Au", "Au", "Au", "Au", "Au", "Au", "Au", "Au", "Au", "Au", "Au", "Au", "Au", "Au", "Au", "Au", "Au", "Au", "Au"], "cartesian_positions_angstrom": [[-2.832, 2.731, -18.832], [-0.072, 1.581, -18.803], [-3.213, 5.544, -18.792], [-0.419, 4.362, -18.783], [2.316, 3.284, -18.77], [-1.272, 9.924, -18.74], [-0.843, 7.135, -18.724], [-3.624, 8.308, -18.733], [-5.927, 6.578, -18.72], [-3.943, 11.05, -18.678], [1.89, 6.054, -18.695], [-2.16, 4.272, -16.513], [-0.202, 8.67, -16.381], [0.606, 2.852, -16.356], [2.952, 4.825, -16.346], [-4.828, 5.414, -16.314], [-2.585, 7.241, -16.282], [-5.267, 8.147, -16.265], [-1.84, 1.463, -16.235], [0.14, 5.881, -16.223], [-7.538, 6.251, -16.173], [-2.197, 8.894, -14.166], [-4.172, 10.745, -14.111], [-4.426, 4.484, -14.008], [-0.03, 4.665, -14.008], [2.165, 3.134, -13.962], [-2.17, 3.018, -13.949], [0.03, 0.027, -11.891], [-2.2, 7.596, -11.876], [-6.447, 7.652, -11.88], [-4.336, 6.072, -11.863], [2.171, 7.605, -11.835], [-0.017, 6.141, -11.802], [-4.309, 10.704, -9.741], [-4.332, 4.554, -9.71], [-2.177, 9.15, -9.719], [0.006, 4.578, -9.689], [2.172, 3.071, -9.698], [-2.153, 3.063, -9.683], [-2.168, 7.63, -7.562], [-6.472, 7.634, -7.561], [-4.313, 12.215, -7.554], [-4.322, 6.1, -7.552], [2.163, 7.625, -7.55], [-0.004, 6.117, -7.535], [-2.16, 9.162, -5.399], [-4.319, 4.581, -5.399], [-6.478, 9.162, -5.399], [-4.319, 10.689, -5.399], [-2.16, 3.054, -5.399], [0.0, 4.581, -5.399], [-4.319, 6.108, -3.239], [-2.16, 7.635, -3.239], [-8.638, 6.108, -3.239], [-6.478, 7.635, -3.239], [0.0, 6.108, -3.239], [-2.16, 1.527, -3.239], [-2.16, 9.162, -1.08], [-4.319, 4.581, -1.08], [-6.478, 9.162, -1.08], [-4.319, 10.689, -1.08], [-2.16, 3.054, -1.08], [0.0, 4.581, -1.08], [-4.319, 6.108, 1.08], [-2.16, 7.635, 1.08], [-8.638, 6.108, 1.08], [-6.478, 7.635, 1.08], [0.0, 6.108, 1.08], [-2.16, 1.527, 1.08], [-2.16, 9.162, 3.239], [-4.319, 4.581, 3.239], [-6.478, 9.162, 3.239], [-4.319, 10.689, 3.239], [-2.16, 3.054, 3.239], [0.0, 4.581, 3.239], [-4.319, 6.108, 5.399], [-2.16, 7.635, 5.399], [-8.638, 6.108, 5.399], [-6.478, 7.635, 5.399], [0.0, 6.108, 5.399], [-2.16, 1.527, 5.399], [-2.144, 9.184, 7.528], [-4.323, 10.671, 7.546], [-0.019, 4.553, 7.547], [-2.187, 3.05, 7.55], [-6.486, 9.155, 7.549], [-4.314, 4.61, 7.592], [-0.011, 0.032, 9.647], [-0.032, 6.088, 9.68], [2.114, 7.597, 9.698], [-2.144, 7.664, 9.703], [-6.488, 7.634, 9.725], [-4.32, 6.151, 9.748], [-2.14, 9.298, 11.749], [-0.094, 4.503, 11.835], [-4.413, 10.763, 11.872], [2.11, 3.024, 11.888], [-2.22, 2.855, 11.939], [-4.137, 4.736, 12.019], [-3.393, 6.392, 13.871], [-4.282, 12.048, 14.012], [1.666, 7.28, 14.023], [-1.068, 8.068, 14.017], [-0.199, 2.584, 14.06], [-6.152, 7.623, 14.082], [-0.471, 5.4, 14.098], [-3.802, 9.175, 14.125], [-5.723, 4.781, 14.127], [-2.301, 5.167, 16.351], [2.745, 5.742, 16.385], [-2.724, 7.918, 16.442], [0.786, 1.267, 16.438], [-1.918, 2.441, 16.457], [0.463, 4.067, 16.458], [-4.627, 3.507, 16.456], [-3.094, 10.728, 16.456], [0.047, 6.845, 16.459], [-5.487, 9.1, 16.467], [-5.062, 6.293, 16.465], [-6.761, 6.117, 18.893], [1.492, 2.783, 18.894], [-1.258, 3.903, 18.907], [-3.986, 5.01, 18.881], [-4.788, 10.563, 18.899], [1.111, 5.561, 18.911], [-1.645, 6.68, 18.902], [-4.39, 7.779, 18.912], [-0.858, 1.122, 18.929], [0.71, 8.337, 18.89], [-2.046, 9.444, 18.904], [-6.091, 7.605, 21.332], [2.163, 4.278, 21.359], [-0.59, 5.385, 21.348], [-3.337, 6.498, 21.356], [-4.132, 12.042, 21.364], [1.759, 7.05, 21.357], [-0.979, 8.156, 21.362], [-3.736, 9.268, 21.377], [-0.178, 2.604, 21.371], [-2.95, 3.722, 21.322], [-5.702, 4.836, 21.309]]}, "structure_relaxed_in_r2scan": {"lattice_angstrom": [[4.319, 6.108, 0.0], [-8.638, 6.108, 0.0], [-1.835, 0.88, 42.488]], "species": ["Au", "Au", "Au", "Au", "Au", "Au", "Au", "Au", "Au", "Au", "Au", "Au", "Au", "Au", "Au", "Au", "Au", "Au", "Au", "Au", "In", "In", "As", "As", "As", "In", "In", "In", "As", "As", "In", "As", "In", "As", "As", "In", "As", "In", "In", "As", "As", "In", "In", "As", "In", "In", "As", "In", "As", "In", "As", "In", "As", "In", "As", "In", "As", "In", "As", "In", "As", "In", "As", "In", "As", "In", "As", "In", "As", "In", "As", "In", "As", "In", "As", "In", "As", "In", "As", "In", "As", "In", "As", "As", "In", "In", "As", "In", "In", "As", "As", "As", "In", "In", "As", "As", "In", "In", "As", "Au", "Au", "Au", "Au", "Au", "Au", "Au", "Au", "Au", "Au", "Au", "Au", "Au", "Au", "Au", "Au", "Au", "Au", "Au", "Au", "Au", "Au", "Au", "Au", "Au", "Au", "Au", "Au", "Au", "Au", "Au", "Au", "Au", "Au", "Au", "Au", "Au", "Au", "Au", "Au", "Au", "Au"], "cartesian_positions_angstrom": [[-2.835, 2.73, -18.852], [-0.069, 1.586, -18.816], [-3.209, 5.546, -18.805], [-0.388, 4.355, -18.806], [2.327, 3.282, -18.795], [-1.252, 9.91, -18.719], [-0.818, 7.108, -18.724], [-3.615, 8.314, -18.709], [-5.909, 6.572, -18.72], [-3.93, 11.05, -18.673], [1.905, 6.058, -18.705], [-2.132, 4.265, -16.579], [-0.182, 8.672, -16.363], [0.615, 2.837, -16.369], [2.912, 4.802, -16.376], [-4.804, 5.403, -16.283], [-2.561, 7.204, -16.287], [-5.271, 8.135, -16.273], [-1.837, 1.461, -16.26], [0.136, 5.885, -16.172], [-7.53, 6.221, -16.221], [-2.229, 8.893, -14.206], [-4.192, 10.756, -14.099], [-4.458, 4.458, -13.957], [-0.043, 4.656, -13.967], [2.171, 3.148, -13.993], [-2.184, 3.035, -13.997], [0.022, 0.029, -11.902], [-2.216, 7.621, -11.868], [-6.464, 7.673, -11.879], [-4.35, 6.092, -11.874], [2.169, 7.624, -11.842], [-0.026, 6.174, -11.815], [-4.314, 10.717, -9.732], [-4.333, 4.565, -9.714], [-2.182, 9.16, -9.726], [0.0, 4.591, -9.701], [2.169, 3.08, -9.714], [-2.156, 3.066, -9.705], [-2.168, 7.638, -7.559], [-6.473, 7.644, -7.562], [-4.316, 12.221, -7.559], [-4.323, 6.1, -7.563], [2.16, 7.638, -7.552], [-0.005, 6.116, -7.549], [-2.16, 9.162, -5.399], [-4.319, 4.581, -5.399], [-6.478, 9.162, -5.399], [-4.319, 10.689, -5.399], [-2.16, 3.054, -5.399], [0.0, 4.581, -5.399], [-4.319, 6.108, -3.239], [-2.16, 7.635, -3.239], [-8.638, 6.108, -3.239], [-6.478, 7.635, -3.239], [0.0, 6.108, -3.239], [-2.16, 1.527, -3.239], [-2.16, 9.162, -1.08], [-4.319, 4.581, -1.08], [-6.478, 9.162, -1.08], [-4.319, 10.689, -1.08], [-2.16, 3.054, -1.08], [0.0, 4.581, -1.08], [-4.319, 6.108, 1.08], [-2.16, 7.635, 1.08], [-8.638, 6.108, 1.08], [-6.478, 7.635, 1.08], [0.0, 6.108, 1.08], [-2.16, 1.527, 1.08], [-2.16, 9.162, 3.239], [-4.319, 4.581, 3.239], [-6.478, 9.162, 3.239], [-4.319, 10.689, 3.239], [-2.16, 3.054, 3.239], [0.0, 4.581, 3.239], [-4.319, 6.108, 5.399], [-2.16, 7.635, 5.399], [-8.638, 6.108, 5.399], [-6.478, 7.635, 5.399], [0.0, 6.108, 5.399], [-2.16, 1.527, 5.399], [-2.148, 9.194, 7.542], [-4.323, 10.696, 7.556], [-0.011, 4.575, 7.555], [-2.181, 3.064, 7.559], [-6.482, 9.164, 7.562], [-4.314, 4.623, 7.59], [-0.008, 0.059, 9.682], [-0.016, 6.118, 9.706], [2.121, 7.634, 9.702], [-2.145, 7.682, 9.704], [-6.481, 7.662, 9.726], [-4.319, 6.163, 9.768], [-2.131, 9.29, 11.798], [-0.097, 4.485, 11.8], [-4.402, 10.754, 11.866], [2.109, 3.032, 11.946], [-2.239, 2.875, 11.994], [-4.165, 4.751, 12.018], [-3.41, 6.378, 13.887], [-4.243, 11.997, 14.03], [1.654, 7.284, 14.044], [-1.103, 8.026, 14.046], [-0.217, 2.527, 14.088], [-6.171, 7.601, 14.101], [-0.432, 5.357, 14.086], [-3.832, 9.144, 14.159], [-5.737, 4.748, 14.185], [-2.312, 5.143, 16.317], [2.747, 5.722, 16.402], [-2.713, 7.898, 16.475], [0.791, 1.237, 16.468], [-1.918, 2.411, 16.491], [0.454, 4.039, 16.464], [-4.625, 3.479, 16.456], [-3.112, 10.699, 16.489], [0.048, 6.804, 16.462], [-5.502, 9.08, 16.489], [-5.055, 6.277, 16.484], [-6.754, 6.108, 18.882], [1.487, 2.772, 18.886], [-1.26, 3.893, 18.893], [-3.976, 4.995, 18.855], [-4.782, 10.553, 18.888], [1.117, 5.548, 18.903], [-1.653, 6.669, 18.88], [-4.39, 7.774, 18.891], [-0.865, 1.116, 18.925], [0.708, 8.321, 18.865], [-2.041, 9.432, 18.894], [-6.082, 7.626, 21.29], [2.188, 4.296, 21.316], [-0.585, 5.401, 21.275], [-3.342, 6.515, 21.301], [-4.127, 12.057, 21.319], [1.758, 7.062, 21.32], [-0.972, 8.167, 21.312], [-3.732, 9.284, 21.359], [-0.163, 2.614, 21.345], [-2.952, 3.737, 21.274], [-5.703, 4.853, 21.26]]}}, {"contact_face": "(110)", "contact_strains_percent": [-1.3, -1.3], "area_angstrom2": 105.5, "formula": "As44Au79In49", "electron_barrier_eV": -0.26, "hole_barrier_eV": 0.51, "interface_energy_J_per_m2": 0.57, "k_mesh": [4, 2, 1], "largest_force_eV_per_angstrom": 0.075, "relaxation_settled": true, "thickest_mixed_layer_angstrom": 3.2, "contact_atoms": 79, "contact_atoms_over_3.6_angstrom_from_the_semiconductors": 39, "structure_from_the_learned_potential": {"lattice_angstrom": [[8.638, 0.0, 0.0], [0.0, 12.216, 0.0], [-4.042, -0.174, 38.724]], "species": ["Au", "Au", "Au", "Au", "Au", "Au", "Au", "Au", "Au", "Au", "Au", "Au", "Au", "Au", "Au", "Au", "Au", "Au", "Au", "Au", "Au", "Au", "Au", "Au", "As", "Au", "In", "In", "As", "In", "In", "As", "In", "In", "As", "As", "In", "As", "As", "In", "As", "In", "In", "As", "As", "As", "In", "In", "In", "As", "In", "As", "In", "As", "In", "As", "In", "As", "In", "As", "In", "As", "In", "As", "In", "As", "In", "As", "In", "As", "In", "As", "In", "As", "In", "As", "In", "As", "In", "As", "In", "As", "In", "As", "In", "As", "In", "As", "In", "As", "In", "As", "In", "As", "In", "As", "In", "In", "In", "In", "As", "As", "As", "As", "As", "As", "In", "As", "In", "As", "In", "In", "Au", "In", "In", "Au", "As", "Au", "In", "Au", "Au", "Au", "Au", "Au", "Au", "In", "Au", "Au", "Au", "Au", "Au", "Au", "Au", "Au", "In", "Au", "Au", "Au", "Au", "Au", "Au", "Au", "Au", "Au", "Au", "Au", "Au", "Au", "Au", "Au", "Au", "Au", "Au", "Au", "Au", "Au", "Au", "Au", "Au", "Au", "Au", "Au", "Au", "Au", "Au", "Au", "Au", "Au", "Au", "Au", "Au", "Au"], "cartesian_positions_angstrom": [[8.713, 9.708, -16.572], [3.888, 11.006, -16.436], [6.78, 2.864, -16.412], [1.983, 4.175, -16.377], [5.833, 5.622, -16.403], [1.045, 6.954, -16.405], [7.77, 0.203, -16.351], [2.968, 1.51, -16.322], [4.785, 8.33, -16.339], [8.267, 4.987, -14.968], [7.261, 7.814, -15.066], [3.415, 6.261, -14.92], [2.292, 9.0, -14.923], [6.293, 10.498, -14.941], [4.426, 3.576, -14.772], [5.296, 0.882, -14.798], [0.75, 1.777, -14.649], [0.26, 10.916, -14.097], [2.822, 11.872, -14.019], [6.996, 2.942, -13.636], [1.96, 4.127, -13.508], [5.926, 5.702, -13.417], [4.448, 9.547, -13.226], [0.239, 8.278, -12.805], [6.366, 8.044, -12.372], [2.192, 1.674, -12.181], [8.556, 5.552, -12.229], [3.625, 5.676, -11.992], [2.616, 8.15, -12.07], [4.404, 12.15, -11.822], [0.115, 12.13, -11.752], [6.591, 1.457, -11.747], [2.105, 2.916, -9.814], [6.524, 9.094, -9.793], [8.641, 4.578, -9.763], [4.228, 4.524, -9.7], [6.452, 3.101, -9.684], [4.423, 10.719, -9.618], [0.071, 10.62, -9.626], [2.279, 9.2, -9.644], [6.474, 7.613, -7.597], [8.634, 6.1, -7.572], [4.306, 6.094, -7.558], [2.147, 1.52, -7.573], [2.162, 7.614, -7.557], [6.496, 1.558, -7.545], [8.63, 12.225, -7.523], [4.342, 0.056, -7.496], [2.16, 3.054, -5.399], [0.0, 10.689, -5.399], [2.16, 9.162, -5.399], [0.0, 4.581, -5.399], [6.478, 3.054, -5.399], [4.319, 10.689, -5.399], [6.478, 9.162, -5.399], [4.319, 4.581, -5.399], [4.319, 6.108, -3.239], [2.16, 1.527, -3.239], [4.319, 12.216, -3.239], [2.16, 7.635, -3.239], [0.0, 6.108, -3.239], [6.478, 1.527, -3.239], [0.0, 12.216, -3.239], [6.478, 7.635, -3.239], [6.478, 9.162, -1.08], [4.319, 4.581, -1.08], [6.478, 3.054, -1.08], [4.319, 10.689, -1.08], [2.16, 9.162, -1.08], [0.0, 4.581, -1.08], [2.16, 3.054, -1.08], [0.0, 10.689, -1.08], [0.0, 0.0, 1.08], [6.478, 7.635, 1.08], [0.0, 6.108, 1.08], [6.478, 1.527, 1.08], [4.319, 0.0, 1.08], [2.16, 7.635, 1.08], [4.319, 6.108, 1.08], [2.16, 1.527, 1.08], [2.16, 3.054, 3.239], [0.0, 10.689, 3.239], [2.16, 9.162, 3.239], [0.0, 4.581, 3.239], [6.478, 3.054, 3.239], [4.319, 10.689, 3.239], [6.478, 9.162, 3.239], [4.319, 4.581, 3.239], [4.319, 6.108, 5.399], [2.16, 1.527, 5.399], [4.319, 0.0, 5.399], [2.16, 7.635, 5.399], [0.0, 6.108, 5.399], [6.478, 1.527, 5.399], [0.0, 0.0, 5.399], [6.478, 7.635, 5.399], [6.502, 3.115, 7.477], [2.119, 9.163, 7.519], [6.499, 9.173, 7.537], [2.158, 3.094, 7.53], [4.29, 10.647, 7.577], [4.336, 4.6, 7.565], [0.019, 4.613, 7.598], [8.635, 10.716, 7.603], [6.399, 1.468, 9.564], [2.114, 7.556, 9.614], [4.379, 6.225, 9.644], [6.622, 7.643, 9.696], [4.211, 12.18, 9.714], [2.11, 1.593, 9.735], [8.606, 0.018, 9.781], [-0.0, 5.898, 9.932], [5.799, 2.835, 11.512], [2.378, 9.09, 11.698], [7.149, 9.203, 11.775], [6.077, 11.842, 11.967], [4.3, 4.846, 11.922], [8.225, 4.35, 12.065], [2.019, 2.603, 12.209], [0.453, 11.079, 12.239], [3.286, 11.638, 12.288], [1.983, 5.329, 13.05], [8.031, 1.403, 12.838], [4.724, 9.273, 13.152], [0.559, 7.864, 13.295], [5.649, 6.618, 13.425], [4.149, 1.646, 13.808], [6.391, 3.249, 14.111], [1.528, 0.607, 14.452], [2.214, 10.123, 14.589], [3.104, 7.407, 14.681], [0.559, 3.291, 14.706], [7.96, 5.849, 14.733], [4.134, 4.633, 14.948], [6.131, 11.729, 14.715], [7.035, 8.88, 14.755], [8.547, 10.937, 16.071], [4.62, 9.484, 16.187], [7.596, 1.412, 16.208], [3.73, -0.049, 16.167], [1.733, 5.403, 16.255], [5.581, 6.779, 16.317], [0.772, 8.153, 16.236], [2.79, 2.606, 16.29], [6.58, 4.095, 16.617], [2.253, 10.172, 17.702], [7.059, 8.86, 17.733], [3.17, 7.444, 17.766], [1.32, 0.638, 17.733], [6.133, 11.555, 17.71], [0.399, 3.365, 17.801], [5.137, 1.985, 17.8], [8.053, 6.157, 17.834], [4.106, 4.713, 17.876], [8.504, 10.876, 19.246], [4.665, 9.502, 19.209], [0.818, 8.178, 19.274], [7.547, 1.359, 19.293], [3.712, -0.028, 19.28], [6.579, 4.06, 19.418], [2.743, 2.655, 19.349], [5.61, 6.79, 19.28], [1.756, 5.412, 19.332], [6.124, 11.556, 20.806], [2.254, 10.187, 20.759], [7.065, 8.832, 20.769], [5.15, 1.99, 20.905], [1.284, 0.658, 20.823], [4.178, 4.739, 20.838], [0.338, 3.376, 20.84], [3.191, 7.465, 20.774], [8.027, 6.125, 20.829]]}, "structure_relaxed_in_r2scan": {"lattice_angstrom": [[8.638, 0.0, 0.0], [0.0, 12.216, 0.0], [-4.028, -0.147, 38.697]], "species": ["Au", "Au", "Au", "Au", "Au", "Au", "Au", "Au", "Au", "Au", "Au", "Au", "Au", "Au", "Au", "Au", "Au", "Au", "Au", "Au", "Au", "Au", "Au", "Au", "As", "Au", "In", "In", "As", "In", "In", "As", "In", "In", "As", "As", "In", "As", "As", "In", "As", "In", "In", "As", "As", "As", "In", "In", "In", "As", "In", "As", "In", "As", "In", "As", "In", "As", "In", "As", "In", "As", "In", "As", "In", "As", "In", "As", "In", "As", "In", "As", "In", "As", "In", "As", "In", "As", "In", "As", "In", "As", "In", "As", "In", "As", "In", "As", "In", "As", "In", "As", "In", "As", "In", "As", "In", "In", "In", "In", "As", "As", "As", "As", "As", "As", "In", "As", "In", "As", "In", "In", "Au", "In", "In", "Au", "As", "Au", "In", "Au", "Au", "Au", "Au", "Au", "Au", "In", "Au", "Au", "Au", "Au", "Au", "Au", "Au", "Au", "In", "Au", "Au", "Au", "Au", "Au", "Au", "Au", "Au", "Au", "Au", "Au", "Au", "Au", "Au", "Au", "Au", "Au", "Au", "Au", "Au", "Au", "Au", "Au", "Au", "Au", "Au", "Au", "Au", "Au", "Au", "Au", "Au", "Au", "Au", "Au", "Au", "Au"], "cartesian_positions_angstrom": [[8.702, 9.712, -16.601], [3.847, 10.995, -16.441], [6.764, 2.853, -16.421], [1.96, 4.152, -16.387], [5.819, 5.636, -16.418], [1.025, 6.933, -16.423], [7.746, 0.195, -16.366], [2.964, 1.517, -16.326], [4.771, 8.317, -16.332], [8.254, 4.986, -14.99], [7.273, 7.834, -15.094], [3.407, 6.249, -14.932], [2.252, 8.982, -14.934], [6.268, 10.493, -14.969], [4.438, 3.576, -14.799], [5.274, 0.874, -14.821], [0.756, 1.681, -14.607], [0.241, 10.906, -14.126], [2.822, 11.859, -13.998], [7.007, 2.954, -13.629], [1.962, 4.117, -13.543], [5.948, 5.681, -13.442], [4.415, 9.52, -13.247], [0.18, 8.266, -12.767], [6.306, 8.036, -12.364], [2.254, 1.691, -12.166], [8.597, 5.53, -12.243], [3.639, 5.678, -12.034], [2.564, 8.134, -12.093], [4.465, 12.151, -11.866], [0.149, 12.152, -11.795], [6.629, 1.476, -11.71], [2.101, 2.932, -9.816], [6.542, 9.092, -9.824], [8.638, 4.599, -9.733], [4.218, 4.551, -9.702], [6.448, 3.125, -9.675], [4.442, 10.726, -9.637], [0.077, 10.641, -9.642], [2.287, 9.212, -9.678], [6.481, 7.631, -7.595], [8.642, 6.118, -7.566], [4.314, 6.104, -7.566], [2.15, 1.528, -7.561], [2.171, 7.634, -7.56], [6.495, 1.559, -7.539], [8.637, 12.226, -7.537], [4.341, 0.051, -7.516], [2.16, 3.054, -5.399], [0.0, 10.689, -5.399], [2.16, 9.162, -5.399], [0.0, 4.581, -5.399], [6.478, 3.054, -5.399], [4.319, 10.689, -5.399], [6.478, 9.162, -5.399], [4.319, 4.581, -5.399], [4.319, 6.108, -3.239], [2.16, 1.527, -3.239], [4.319, 12.216, -3.239], [2.16, 7.635, -3.239], [0.0, 6.108, -3.239], [6.478, 1.527, -3.239], [0.0, 12.216, -3.239], [6.478, 7.635, -3.239], [6.478, 9.162, -1.08], [4.319, 4.581, -1.08], [6.478, 3.054, -1.08], [4.319, 10.689, -1.08], [2.16, 9.162, -1.08], [0.0, 4.581, -1.08], [2.16, 3.054, -1.08], [0.0, 10.689, -1.08], [0.0, 0.0, 1.08], [6.478, 7.635, 1.08], [0.0, 6.108, 1.08], [6.478, 1.527, 1.08], [4.319, 0.0, 1.08], [2.16, 7.635, 1.08], [4.319, 6.108, 1.08], [2.16, 1.527, 1.08], [2.16, 3.054, 3.239], [0.0, 10.689, 3.239], [2.16, 9.162, 3.239], [0.0, 4.581, 3.239], [6.478, 3.054, 3.239], [4.319, 10.689, 3.239], [6.478, 9.162, 3.239], [4.319, 4.581, 3.239], [4.319, 6.108, 5.399], [2.16, 1.527, 5.399], [4.319, 0.0, 5.399], [2.16, 7.635, 5.399], [0.0, 6.108, 5.399], [6.478, 1.527, 5.399], [0.0, 0.0, 5.399], [6.478, 7.635, 5.399], [6.501, 3.114, 7.491], [2.118, 9.172, 7.53], [6.515, 9.18, 7.544], [2.146, 3.096, 7.536], [4.3, 10.655, 7.581], [4.332, 4.598, 7.542], [0.01, 4.624, 7.59], [8.638, 10.737, 7.6], [6.389, 1.489, 9.574], [2.104, 7.56, 9.615], [4.372, 6.239, 9.613], [6.621, 7.646, 9.685], [4.217, 12.178, 9.75], [2.119, 1.607, 9.725], [8.601, 0.05, 9.799], [-0.012, 5.88, 9.968], [5.785, 2.845, 11.532], [2.33, 9.065, 11.719], [7.18, 9.148, 11.806], [6.051, 11.744, 12.033], [4.255, 4.822, 11.836], [8.264, 4.299, 12.089], [2.011, 2.576, 12.225], [0.447, 11.075, 12.215], [3.283, 11.599, 12.292], [2.024, 5.329, 13.103], [8.011, 1.363, 12.806], [4.705, 9.185, 13.149], [0.542, 7.846, 13.376], [5.647, 6.528, 13.387], [4.131, 1.613, 13.834], [6.395, 3.143, 14.177], [1.537, 0.568, 14.444], [2.21, 10.094, 14.647], [3.111, 7.386, 14.725], [0.563, 3.248, 14.713], [7.926, 5.811, 14.752], [4.158, 4.614, 15.014], [6.165, 11.791, 14.768], [7.003, 8.955, 14.785], [8.562, 10.971, 16.11], [4.603, 9.488, 16.212], [7.59, 1.438, 16.291], [3.736, -0.056, 16.21], [1.706, 5.394, 16.255], [5.611, 6.804, 16.306], [0.765, 8.161, 16.279], [2.779, 2.592, 16.304], [6.572, 4.12, 16.649], [2.248, 10.179, 17.717], [7.062, 8.878, 17.737], [3.182, 7.438, 17.759], [1.32, 0.649, 17.756], [6.131, 11.559, 17.744], [0.408, 3.379, 17.808], [5.126, 1.987, 17.816], [8.046, 6.183, 17.846], [4.104, 4.717, 17.902], [8.501, 10.887, 19.23], [4.665, 9.51, 19.211], [0.828, 8.181, 19.287], [7.544, 1.388, 19.324], [3.715, -0.029, 19.294], [6.577, 4.066, 19.421], [2.743, 2.665, 19.349], [5.612, 6.805, 19.27], [1.749, 5.422, 19.312], [6.131, 11.59, 20.817], [2.236, 10.189, 20.746], [7.072, 8.838, 20.75], [5.138, 2.008, 20.893], [1.286, 0.67, 20.796], [4.173, 4.746, 20.811], [0.346, 3.401, 20.823], [3.205, 7.471, 20.732], [8.023, 6.135, 20.811]]}}], "notes_on_the_results": {"notes": ["at electron barriers under 0.11 eV the Fermi level is inside r²SCAN's own conduction band, whose electrons may hold the barrier up", "in 1 of its 4 cells the two crystals have mixed, so the interface isn't abrupt: the barrier there is that of the mixed layer found, and not of the contact's own crystal and face, and the interface energy includes the heat of that reaction, as far as this thin cell and short search let it go", "the search could add or remove atoms at the chemical potentials given, as if from a reservoir, and the interface energy includes what that gained; had the two crystals been their only source, with pure elements left over, the same cells would give 0.68 J/m², or less if those elements reacted in turn"]}, "run_times": ["structure search with the learned potential PET-MAD, 8 runs (84 to 184 atoms): 446 to 1,087 s each on 16 vCPUs (AMD EPYC, Intel Xeon).", "r²SCAN relaxation in our DFT code, 3 runs (84 to 141 atoms): 82 to 382 s each on 16 vCPUs (AMD EPYC, Intel Xeon).", "r²SCAN single point in our DFT code (90 atoms): 465 s on 16 vCPUs (AMD EPYC).", "r²SCAN single point in our DFT code (84 atoms): 113 s on 16 vCPUs (AMD EPYC).", "r²SCAN single point in our DFT code, 2 runs (141 to 172 atoms): 182 to 517 s each on 60 vCPUs (AMD EPYC, Intel Xeon).", "r²SCAN relaxation in our DFT code (172 atoms): 338 s on 60 vCPUs (AMD EPYC)."]}